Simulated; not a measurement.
{"formula": "CsK(BH4)2", "space_group": "R-3m", "property": "effective masses", "method": {"name": "r²SCAN without spin–orbit coupling or phonons, as the bare bands' conductivity masses, averaged over each edge's carriers at 300 K", "program": "The DFT code and BoltzTraP2 26.3.1", "known_error": "We have no test on bands as narrow as its holes', whose masses depend strongly on the functional, and whose real carriers often hop as small polarons, while in our tests the electrons' masses of 12 semiconductors were 8% off HSE06's."}, "notes": ["A carrier's mass is the harmonic mean over directions.", "The distance to the next band is the least at one k-point, among the states within 0.1 eV of the edge.", "Coordinates of k are in the reciprocal axes of the conventional cell.", "The remaining notes are on the crystal's structure and ground state.", "The gap in r²SCAN is typically 20 to 30% too narrow, by our tests."], "values": {"electron_mass_mₑ": 0.64, "electron_masses_by_direction_mₑ": {"in the ab plane": 0.62, "along c": 0.68}, "electron_density_of_states_mass_mₑ": 1.5, "effective_density_of_conduction_states_at_300_K_per_cm3": 4.4e+19, "conduction_bottom_at": "zone-boundary point k = (0, 0.5, 1)", "distance_to_the_next_conduction_band_eV": 1.56, "hole_mass_mₑ": 4.5, "hole_masses_by_direction_mₑ": {"in the ab plane": 4.8, "along c": 4.2}, "hole_density_of_states_mass_mₑ": 5.7, "effective_density_of_valence_states_at_300_K_per_cm3": 3.4e+20, "valence_top_at": "Γ", "distance_to_the_next_valence_band_eV": 0.09}, "structure": {"cell": {"a": 4.961, "c": 23.698}, "sites": [["Cs", "3a", 0, 0, 0], ["K", "3b", 0, 0, 0.5], ["B", "6c", 0, 0, 0.2392], ["H", "6c", 0, 0, 0.1875], ["H", "18h", 0.1342, 0.8658, 0.2568]], "relaxed_in": "r²SCAN", "starting_structure": "a calculated one, made by putting other elements into a structure from the Materials Project or the Crystallography Open Database and relaxing it with the learned potential PET-OMat"}, "ground_state": {"method": "r²SCAN", "program": "dft", "energy_above_hull_meV_per_atom": 2, "magnetic_order": "none"}, "run_times": {"this_property": ["r²SCAN single point with band energies (12 atoms, 64 k-points, bands at 42 k-points): 8 s on 4 vCPUs (Intel Xeon).", "r²SCAN single point with band energies, 4 runs (12 atoms, 64 k-points): from 4 s (bands at 246 k-points) to 6 s (bands at 320 k-points) on 16 vCPUs (AMD EPYC), summing to 20 s.", "BoltzTraP2, band interpolation and Boltzmann transport (12 atoms, 6 bands, 496 irreducible k-points): 6 s on 4 vCPUs (AMD EPYC).", "Together these used 6.3 vCPU-minutes."]}}